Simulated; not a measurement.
{"formula": "Ba6IrIn2", "space_group": "P2_1/c", "property": "relaxed structure and formation energy", "method": {"name": "r²SCAN", "program": "our DFT code", "known_error": "On alloys and other crystals with few anions or none in our tests, it missed measured formation enthalpies by 0.05 eV per atom and volumes by 1.5% on average. Its competing phases and elements may have used any of our builds. Put on one zero, their energies agreed within 0.13 meV per atom in nine of ten, but about one magnetic run in fifty ended in another state."}, "notes": ["A learned potential took the relaxation's first steps, and DFT finished it. No distortion of lower symmetry was looked for, except any that an order of spins or orbitals brings, so the crystal may be unstable against one.", "The values with spin–orbit coupling rest on a further run, with no atom moved and the spins started along c. All the others leave it out. In our tests on six compounds, our DFT code and VASP differed by 0.01 eV per atom on average in the coupling's effect on the formation energy.", "The hull is built from a list of measured and predicted phases of these elements, in the same method. Most of those were relaxed by a learned potential and then loosely by DFT, which in a few left the potential's cell as it was.", "In our tests the cohesive energies of 22 transition metals missed by 0.4 eV per atom on average, and a compound carries its elements' errors in proportion.", "The states at the Fermi level are averaged over about 0.1 eV.", "A label such as Ba1 counts that element's sites, in the structure's order.", "The formation energy is relative to bcc Ba, fcc Ir and tetragonal In.", "Our list of phases has no other structure of this formula, so none was compared.", "r²SCAN can give a metal moments that are too large, or that the real one lacks, and can choose the wrong order."], "values": {"formation_energy_eV_per_atom": -0.362, "energy_above_hull_meV_per_atom": 20, "cohesive_energy_eV_per_atom": 3.04, "band_gap_eV": 0.0, "states_at_fermi_level_per_eV_per_atom": 0.4, "unenhanced_sommerfeld_coefficient_mJ_per_K2_per_mol_of_atoms": 0.95, "density_g_per_cm3": 4.91, "volume_Å3_per_atom": 46.86, "magnetic_order": "ferromagnetic", "kind_of_order_is_decided_in_this_method": true, "net_moment_μB_per_formula_unit": 2.97, "formation_energy_with_spin_orbit_eV_per_atom": -0.348, "band_gap_with_spin_orbit_eV": 0.0, "states_at_fermi_level_with_spin_orbit_per_eV_per_atom": 0.43, "dimensions_of_bonding": 3, "is_polar": false, "nearest_neighbours_Å": {"Ba–Ir": 3.0, "Ba–In": 3.59}, "neighbours": {"Ba1": "1 Ir at 3.00 Å and 2 In at 3.59 and 3.64 Å", "Ba2": "1 Ir at 3.06 Å and 3 In (1 at 3.65, 1 at 3.85 and 1 at 4.00 Å)", "Ba3": "1 Ir at 3.00 Å and 3 In (1 at 3.59, 1 at 3.86 and 1 at 4.02 Å)", "Ir": "6 Ba (4 at 3.00 and 2 at 3.06 Å) [octahedron]", "In": "8 Ba at 3.59 to 4.02 Å"}, "lowest_mixture_of_other_formulas": [{"formula": "Ba28In11", "space_group": "Imm2", "share_of_atoms": 0.728, "formation_energy_eV_per_atom": -0.395, "structure_is_by_analogy": true}, {"formula": "Ba8Ir7", "space_group": "P-6m2", "share_of_atoms": 0.238, "formation_energy_eV_per_atom": -0.312, "structure_is_from": "our own calculations"}, {"formula": "BaIn", "space_group": "Cmcm", "share_of_atoms": 0.034, "formation_energy_eV_per_atom": -0.579, "structure_is_from": "the Materials Project"}], "energy_above_that_mixture_meV_per_atom": 20}, "structure": {"cell": {"a": 8.115, "b": 8.893, "c": 14.215, "beta": 124.69}, "sites": [["Ba", "4e", 0.1497, 0.0244, 0.2468], ["Ba", "4e", 0.225, 0.7023, 0.0517], ["Ba", "4e", 0.3564, 0.1757, 0.0494], ["Ir", "2a", 0, 0, 0], ["In", "4e", 0.2765, 0.0882, 0.7483]], "relaxed_in": "r²SCAN", "before_relaxation": {"source": "a calculated one from the Alexandria database", "space_group": "P2_1/c", "cell": {"a": 7.94, "b": 9.615, "c": 13.622, "beta": 123.78}, "sites": [["Ba", "4e", 0.1435, 0.0325, 0.2561], ["Ba", "4e", 0.206, 0.7085, 0.0604], ["Ba", "4e", 0.3786, 0.153, 0.0552], ["Ir", "2a", 0, 0, 0], ["In", "4e", 0.2855, 0.1123, 0.7405]]}}, "run_times": {"relaxation_and_ground_state": ["The learned potential PET-MAD, first guess at the structure, which DFT may not use (18 atoms): 11 s on 4 vCPUs (Intel Xeon).", "Our DFT code, r²SCAN single point (18 atoms, 12 k-points, spin-polarised): 68 s on 4 vCPUs (Intel Xeon).", "Our DFT code, r²SCAN single point, 21 runs (light settings): from 12 s (18 atoms, 48 k-points) to 2.6 min (36 atoms, 24 k-points, spin-polarised) on 16 vCPUs, summing to 26 min.", "Our DFT code, r²SCAN relaxation, 5 runs (spin-polarised): from 68 s (18 atoms, 120 k-points, 2 steps) to 6.2 min (36 atoms, 32 k-points, 6 steps) on 16 vCPUs, summing to 14 min.", "Our DFT code, r²SCAN single point with band energies (18 atoms, 120 k-points, bands at 102 k-points, spin-polarised): 2.0 min on 16 vCPUs (AMD EPYC).", "Our DFT code, r²SCAN single point with density of states (18 atoms, 24 k-points, 192-point k-mesh for the density of states, spin-polarised): 50 s on 16 vCPUs (AMD EPYC).", "Our DFT code, r²SCAN+SOC single point with density of states (18 atoms, 24 k-points, 192-point k-mesh for the density of states): 3.2 min on 16 vCPUs (AMD EPYC).", "Together these used 12 vCPU-hours."]}}